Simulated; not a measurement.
{"formula": "ScTi2Ni3", "space_group": "P4/mmm", "property": "relaxed structure and formation energy", "method": {"name": "r²SCAN", "program": "dft", "known_error": "On magnetic metals in our tests, it missed measured formation enthalpies by 0.08 eV per atom and volumes by 2% on average. Its competing phases and elements may have used any of our builds. Put on one zero, their energies agreed within 0.13 meV per atom in nine of ten, but about one magnetic run in fifty ended in another state."}, "notes": ["A learned potential took the relaxation's first steps, and DFT finished it. No distortion of lower symmetry was looked for, except any that an order of spins or orbitals brings, so the crystal may be unstable against one.", "The hull is built from a list of measured and predicted phases of these elements, in the same method. Most of those were relaxed by a learned potential and then loosely by DFT, which in a few left the potential's cell as it was.", "In our tests the cohesive energies of 22 transition metals missed by 0.4 eV per atom on average, and a compound carries its elements' errors in proportion.", "The states at the Fermi level are averaged over about 0.1 eV.", "A label such as Ni1 counts that element's sites, in the structure's order.", "The formation energy is relative to hcp Sc (ferromagnetic in r²SCAN, unlike the real metal; the moments lower that metal by about 40 meV per Sc atom), ω-Ti (lower in r²SCAN than its usual form) and ferromagnetic fcc Ni.", "Our list of phases has no other structure of this formula, so none was compared."], "caution": "Some of these results are doubtful; see the notes after them.", "values": {"formation_energy_eV_per_atom": -0.404, "energy_above_hull_meV_per_atom": 26, "cohesive_energy_eV_per_atom": 4.96, "band_gap_eV": 0.0, "states_at_fermi_level_per_eV_per_atom": 0.65, "unenhanced_sommerfeld_coefficient_mJ_per_K2_per_mol_of_atoms": 1.53, "density_g_per_cm3": 6.16, "volume_Å3_per_atom": 14.24, "magnetic_order": "antiferromagnetic", "kind_of_order_is_decided_in_this_method": true, "net_moment_μB_per_formula_unit": 0.0, "dimensions_of_bonding": 3, "is_polar": false, "nearest_neighbours_Å": {"Ti–Ni": 2.48, "Sc–Ni": 2.86}, "neighbours": {"Sc": "8 Ni at 2.86 Å, 4 Sc at 3.04 Å and 2 Ti at 3.14 Å", "Ti": "8 Ni (4 at 2.48 and 4 at 2.61 Å), 5 Ti (1 at 2.98 and 4 at 3.04 Å) and 1 Sc at 3.14 Å", "Ni1": "8 Ti at 2.61 Å and 6 Ni (2 at 2.74 and 4 at 3.04 Å)", "Ni2": "4 Ti at 2.48 Å, 5 Ni (1 at 2.74 and 4 at 3.04 Å) and 4 Sc at 2.86 Å"}, "lowest_mixture_of_other_formulas": [{"formula": "TiNi", "space_group": "Cmcm", "share_of_atoms": 0.5, "formation_energy_eV_per_atom": -0.4, "structure_is_from": "the Materials Project"}, {"formula": "Sc2TiNi3", "space_group": "Immm", "share_of_atoms": 0.5, "formation_energy_eV_per_atom": -0.458, "structure_is_by_analogy": true}], "energy_above_that_mixture_meV_per_atom": 26}, "structure": {"cell": {"a": 3.038, "c": 9.254}, "sites": [["Sc", "1a", 0, 0, 0], ["Ti", "2g", 0, 0, 0.3392], ["Ni", "1d", 0.5, 0.5, 0.5], ["Ni", "2h", 0.5, 0.5, 0.2044]], "relaxed_in": "r²SCAN", "before_relaxation": {"source": "a calculated one from the Alexandria database", "space_group": "P4/mmm", "cell": {"a": 3.069, "c": 9.246}, "sites": [["Sc", "1a", 0, 0, 0], ["Ti", "2g", 0, 0, 0.3391], ["Ni", "1d", 0.5, 0.5, 0.5], ["Ni", "2h", 0.5, 0.5, 0.2017]]}}, "notes_on_the_results": {"notes": ["The relaxed crystal is itself among the listed phases, one from Alexandria.", "Only some starts reach its moments, and DFT often gives such a metal moments that the real one lacks, so this one's may not be real."]}, "run_times": {"relaxation_and_ground_state": ["The learned potential PET-OMat, first guess at the structure, which DFT may not use (6 atoms): 6 s on 4 vCPUs (AMD EPYC).", "r²SCAN single point, 15 runs: from 7 s (6 atoms, 392 k-points, light settings) to 36 s (12 atoms, 192 k-points, spin-polarised, light settings) on 4 vCPUs, summing to 4.1 min.", "r²SCAN single point (12 atoms, 512 k-points, spin-polarised): 18 s on 16 vCPUs (Intel Xeon).", "r²SCAN relaxation, 2 runs (6 atoms, 432 k-points, 5 steps): 14 to 15 s each on 4 vCPUs (Intel Xeon).", "r²SCAN relaxation, 2 runs (4 steps): 4 s (6 atoms, 1,014 k-points) and 17 s (12 atoms, 243 k-points, spin-polarised) on 16 vCPUs.", "r²SCAN single point with band energies (12 atoms, 512 k-points, bands at 127 k-points, spin-polarised): 12 s on 16 vCPUs (AMD EPYC).", "Together these used 32 vCPU-minutes."]}}